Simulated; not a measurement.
{"formula": "Na3Y3PaS8", "space_group": "R-3m", "property": "relaxed structure and formation energy", "method": {"name": "r²SCAN", "program": "dft", "known_error": "On compounds of Pa to Cm in our tests, with or without rVV10, it missed over 50 measured formation enthalpies by 0.07 to 0.08 eV per atom and 147 volumes by 2.2% on average. Its competing phases and elements may have used any of our builds. Put on one zero, their energies agreed within 0.13 meV per atom in nine of ten, but about one magnetic run in fifty ended in another state."}, "notes": ["A learned potential took the relaxation's first steps, and DFT finished it. No distortion of lower symmetry was looked for, except any that an order of spins or orbitals brings, so the crystal may be unstable against one.", "The values with spin–orbit coupling rest on a further run, with no atom moved and the spins started along c. All the others leave it out. With Pa to Cm we haven't tested the coupling's effect on the formation energy against measurement, and it can differ much between functionals and between programs.", "The hull is built from a list of measured and predicted phases of these elements, in the same method. Most of those were relaxed by a learned potential and then loosely by DFT, which in a few left the potential's cell as it was.", "In our tests the cohesive energies of 22 transition metals missed by 0.4 eV per atom on average, and a compound carries its elements' errors in proportion.", "In our tests the cohesive energies of Th to Cm missed by up to 1 eV per atom.", "A label such as S1 counts that element's sites, in the structure's order.", "The formation energy is relative to bcc Na, hcp Y (ferromagnetic in r²SCAN, unlike the real metal; the moments lower that metal by about 40 meV per Y atom), tetragonal Pa and orthorhombic S₈.", "Our list of phases has no other structure of this formula, so none was compared.", "Few compounds of Pa have been made, so a missing competing phase is likelier than usual.", "A partly filled 5f shell has several states in r²SCAN, and a calculation can end in one that is up to 0.1 eV per atom above the lowest, with another gap and another ranking of the magnetic orders.", "The moments on protactinium are the spins alone, without the orbital moment, which opposes the spin and is usually as large or larger. The real moments on protactinium, and their order, may be quite different, or they may vanish.", "Protactinium has no stable isotope, so this crystal is radioactive.", "With spin–orbit coupling a gap in r²SCAN is usually too narrow, so it needn't be nearer the real one than the gap without.", "r²SCAN can choose the wrong magnetic order, or give one to a crystal that really has none."], "caution": "Some of these results are doubtful; see the notes after them.", "structure": {"cell": {"a": 8.002, "c": 19.911}, "sites": [["Na", "9d", 0.5, 0, 0.5], ["Y", "9e", 0.5, 0, 0], ["Pa", "3a", 0, 0, 0], ["S", "6c", 0, 0, 0.2576], ["S", "18h", 0.1656, 0.8344, 0.0747]], "relaxed_in": "r²SCAN", "before_relaxation": {"source": "a calculated one from the Alexandria database", "space_group": "R-3m", "cell": {"a": 8.006, "c": 20.172}, "sites": [["Na", "9d", 0.5, 0, 0.5], ["Y", "9e", 0.5, 0, 0], ["Pa", "3a", 0, 0, 0], ["S", "6c", 0, 0, 0.2579], ["S", "18h", 0.1645, 0.8355, 0.0738]]}}, "values": {"formation_energy_eV_per_atom": -2.08, "energy_above_hull_meV_per_atom": 20, "cohesive_energy_eV_per_atom": 5.12, "band_gap_eV": 0.5, "gap_is_direct": true, "least_direct_gap_eV": 0.5, "density_g_per_cm3": 3.71, "volume_Å3_per_atom": 24.53, "magnetic_order": "ferromagnetic", "kind_of_order_is_decided_in_this_method": false, "net_moment_μB_per_formula_unit": 1.0, "formation_energy_with_spin_orbit_eV_per_atom": -2.08, "band_gap_with_spin_orbit_eV": 0.36, "dimensions_of_bonding": 3, "is_polar": false, "nearest_neighbours_Å": {"Pa–S": 2.73, "Y–S": 2.75, "Na–S": 2.94}, "neighbours": {"Na": "6 S at 2.94 Å [NaS₆ octahedron, angles 85 to 95°]", "Y": "6 S (4 at 2.75 and 2 at 2.76 Å) [YS₆ octahedron, angles 86 to 94°]", "Pa": "6 S at 2.73 Å [PaS₆ octahedron, angles 87 to 93°]", "S1": "3 Y at 2.76 Å and 3 Na at 2.94 Å", "S2": "1 Pa at 2.73 Å, 2 Y at 2.75 Å and 2 Na at 2.94 Å"}, "lowest_mixture_of_other_formulas": [{"formula": "NaYS2", "space_group": "R-3m", "share_of_atoms": 0.8, "formation_energy_eV_per_atom": -2.146, "structure_is_from": "the Materials Project"}, {"formula": "PaS2", "space_group": "P-62m", "share_of_atoms": 0.2, "formation_energy_eV_per_atom": -1.915, "structure_is_by_analogy": true}], "energy_above_that_mixture_meV_per_atom": 20}, "notes_on_the_results": {"notes": ["Another state ties with parallel spins, which are shown by convention.", "Through its 6 S, Na shares edges with 4 Na, 4 Y and 2 Pa, and corners with 6 Y. Through its 6 S, Y shares edges with 4 Na, 4 Y and 2 Pa, and corners with 6 Na. Through its 6 S, Pa shares edges with 6 Na and 6 Y.", "The magnetic order is undecided, since the lowest states are too close to rank with confidence. The spins lie 8.0 Å or more apart and hardly couple, so they would be paramagnetic at all but the lowest temperatures.", "The gap depends on the order: in r²SCAN and on the same k-points, another state, with opposed spins and no net moment, has a gap that is 0.07 eV wider.", "The band gap is direct, at Γ. Both edges of the gap belong to the majority spin. The valence bands are as high at the zone-boundary point k = (0, 0, 1.5), to within 0.01 eV. r²SCAN puts the filled 5f levels of protactinium too high and the empty ones too low, so the real gap may be much wider than r²SCAN's. Here k is in the reciprocal axes of the conventional cell.", "Spin–orbit coupling changes the gap by at most a third, and on average narrows the direct gaps by under a third of the least one, so the bands are taken not to be inverted by it."]}, "run_times": {"relaxation_and_ground_state": ["The learned potential PET-MAD, first guess at the structure, which DFT may not use (15 atoms): 11 s on 4 vCPUs (AMD EPYC).", "r²SCAN single point, 3 runs (15 atoms): from 10 s (4×4×4 k-mesh, light settings) to 21 s (3×3×3 k-mesh, spin-polarised) on 4 vCPUs (Intel Xeon), summing to 46 s.", "r²SCAN single point, 6 runs (spin-polarised): from 6 s (15 atoms, 5×5×5 k-mesh) to 24 s (30 atoms, 32 k-points, light settings) on 16 vCPUs, summing to 91 s.", "r²SCAN relaxation (15 atoms, 4×4×4 k-mesh, spin-polarised, 5 steps): 11 s on 16 vCPUs (AMD EPYC).", "r²SCAN single point with band energies, 2 runs (15 atoms, 128 k-points, spin-polarised): 15 s (bands at 61 k-points) and 20 s (bands at 13 k-points) on 16 vCPUs.", "r²SCAN single point with band energies (15 atoms, 3×3×3 k-mesh, bands at 12 k-points, spin-polarised): 22 s on 4 vCPUs (Intel Xeon).", "r²SCAN+SOC single point with band energies, 2 runs (15 atoms, 3×3×3 k-mesh): 18 s (with a search for the band edges over many further k-points) and 25 s (bands at 12 k-points) on 16 vCPUs (Intel Xeon).", "Together these used 53 vCPU-minutes."]}}